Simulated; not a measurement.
{"formula": "K2ZnSn2Se6", "space_group": "P4/ncc", "property": "the band gap in LAK, TASK, mTASK or HLE17, semilocal stand-ins for a hybrid", "method": {"name": "a meta-GGA made for gaps, starting from the crystal as relaxed in r²SCAN+rVV10", "program": "VASP 6.6.1", "settings": {"functional": "HLE17"}, "run_in": "HLE17", "in_general": "Each meta-GGA is self-consistent on the ground state's structure and magnetic order, without spin–orbit coupling. Against measured gaps, our mean signed errors for s–p semiconductors and for insulators over 4.5 eV were: TASK +0.1 and −0.5 eV, mTASK +0.4 and +0.5, LAK −0.2 and −2.4, HLE17 −0.3 and −1.7, and r²SCAN −0.6 and −2.5. All were low for oxides with empty d shells, and TASK averaged −0.7 in oxides and fluorides. VASP gives the levels, and our own scripts find the band edges. Any check in GPAW calls Libxc through a wrapper of our own for LAK and HLE17, and makes some of its PAW files afresh.", "caveats": ["HLE17's authors scaled its exchange and correlation empirically, partly to match semiconductors' measured band gaps, and this crystal may have been among those used."]}, "values": {"band_gap_in_HLE17_in_eV": 1.81, "excess_of_the_least_direct_gap_over_the_band_gap_in_HLE17_in_eV": 0.05}, "structure": {"origin_choice": 2, "cell": {"a": 8.144, "c": 19.582}, "sites": [["K", "4c", 0.25, 0.25, 0.0242], ["K", "4c", 0.25, 0.25, 0.324], ["Zn", "4b", 0.75, 0.25, 0], ["Sn", "8e", 0.75, 0.25, 0.1613], ["Se", "8f", 0.0838, 0.9162, 0.25], ["Se", "16g", 0.0701, 0.5924, 0.0806]], "relaxed_in": "r²SCAN+rVV10", "starting_structure": "a measured one from the Crystallography Open Database"}, "notes_on_the_results": {"notes": ["Band gap in HLE17, by VASP, on the structure that r²SCAN+rVV10 gave: 1.81 eV, indirect, from a point near k = (0.23, 0.23, 0) to Γ. At their nearest, the two edges' k-points lie 0.25 Å⁻¹ apart. The least direct gap is 1.85 eV, at Γ. Here k is in the reciprocal axes of the conventional cell.", "Band gap in r²SCAN+rVV10 itself, by our DFT code in the ground state: 1.88 eV, indirect, from a point near k = (0.23, 0.23, 0) to Γ."]}, "run_times": {"this_calculation": ["VASP, HLE17 ground state and band-edge search (44 atoms, 8 k-points): 96 min on 16 vCPUs (Intel Xeon)."]}}